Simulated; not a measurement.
{"formula": "WO3", "space_group": "P2_1/c", "property": "point defect", "of": {"defect": "Sb on W's site", "site": ["W", "4e", 0.0331, 0.0301, 0.2807]}, "method": {"name": "r²SCAN supercell at one k-point, searched from several starting structures in PBEsol, relaxed in VASP, given its energies by single points in our DFT code, corrected for its size, and set against HSE06's band edges, with VASP's changes of energy in a larger supercell of 128 atoms", "program": "VASP 6.6.1 for the supercells' structures, with our DFT code for their energies, our DFT code for the band edges and the permittivity, and pydefect 0.10.1 for the correction", "known_error": "Twenty-four acceptors' levels were 0.26 eV from measured ones on average, and mostly too deep; formation energies were 0.5 eV off for Schottky and Frenkel pairs, nearly all in halides, and a like calculation of neutral oxygen vacancies was 0.8 eV off; those tests had no larger supercell, with which 21 acceptors' error fell from 0.22 to 0.16 eV. All those tests but the oxygen vacancies' had VASP's energies for the supercells, and not our DFT code's. The cells weren't relaxed again in our DFT code, which would usually change the energies only slightly. A capture's relaxation and emission peak are more sensitive to that."}, "notes": ["O₂ is taken as no richer than at 1000 K and 1 bar, and all else is at 0 K.", "Only the nearest neighbours are listed, so longer bonds may be left out. An element's sites are numbered in the order in which the structure lists them. In such a compound of W, HSE06's gap may be too wide as well as too narrow, and the levels' depths err with it. The edges' error also passes into the formation energies of charged states, and of those with a shallow or localised carrier.", "The remaining notes are on the crystal's structure and ground state.", "The gap in r²SCAN is typically 20 to 30% too narrow, by our tests."], "caution": "Some of these results are doubtful; see the notes after them.", "structure": {"cell": {"a": 7.341, "b": 7.554, "c": 10.603, "beta": 133.12}, "sites": [["W", "4e", 0.0331, 0.0301, 0.2807], ["W", "4e", 0.4688, 0.5255, 0.7168], ["O", "4e", 0.0229, 0.2406, 0.7353], ["O", "4e", 0.2134, 0.0106, 0.9951], ["O", "4e", 0.2238, 0.0355, 0.5055], ["O", "4e", 0.2787, 0.5339, 0.2787], ["O", "4e", 0.2801, 0.5336, 0.7807], ["O", "4e", 0.5026, 0.7405, 0.2206]], "relaxed_in": "r²SCAN", "starting_structure": "a measured one from the Crystallography Open Database"}, "values": {"host_band_gap_eV": 2.9, "stable_charges": null, "transition_levels": [{"charges": "+2/+1", "above_valence_band_eV": null, "below_conduction_band_eV": null}, {"charges": "+1/-1", "above_valence_band_eV": null, "below_conduction_band_eV": null}], "formation_energy_with_fermi_level_at_valence_band_top_eV": {"+2": null, "+1": null, "0": 2.17, "-1": 3.08}, "formation_energy_with_fermi_level_in_mid_gap_eV": 1.63, "growth_for_these_energies": {"favours_the_defect": "most", "chemical_potentials_from_elements_at_0_K_eV": {"Sb": -2.3, "W": -5.95}, "in_equilibrium_with": ["O₂ gas at 1000 K and 1 bar", "solid SbO₂ from the Materials Project"]}, "unpaired_electrons": {"+2": 1, "+1": 0, "-1": 0}, "capture_of_a_carrier": {"charge_before": 0, "captures": "electron", "zero_phonon_line_eV": 1.99, "relaxation_energy_eV": 1.11, "mean_phonon_energy_meV": 56, "huang_rhys_factor": 20.0, "classical_barrier_to_nonradiative_capture_eV": 0.17, "emission_peak_if_radiative_eV": 0.88, "emission_width_at_300_K_eV": 0.66}}, "ground_state": {"method": "r²SCAN", "program": "our DFT code", "energy_above_hull_meV_per_atom": 0, "magnetic_order": "none"}, "notes_on_the_results": {"notes": ["Charges from +3 to −1 were calculated, in a supercell of 64 atoms whose images lie 10.5 Å apart. There, at one mean-value k-point, away from Γ, VASP relaxed 98 defect structures with PBEsol, and then, with r²SCAN, the best at each charge that the defect held. A relaxation stops, often at its first step in the second functional, once it is predicted to gain under 4 meV more in the first or 8 meV in the second, and that gain is counted. One that runs out of steps may have up to 50 meV left. The size correction (after Kumagai and Oba) uses a static permittivity of 11 to over 200 by axis. Each of two sites of W had its own search through the charges. The numbers here are for the site W1, on which the defect costs least in r²SCAN, to within 0.05 eV, at a charge of +2.", "Aligned by the mean electrostatic potential, HSE06's valence-band top lies 0.67 eV below r²SCAN's, and its conduction-band bottom 0.30 eV above r²SCAN's, whose gap is 1.93 eV with the supercell's settings. These values leave out spin–orbit coupling, which narrows the ground state's gap by 0.08 eV. Unless it is said below, a deep level stays put while those edges move, so its depth changes by that edge's shift.", "The formation energies and levels are from single points in our DFT code with r²SCAN, at the same k-point, on the structures that VASP relaxed: the perfect cell's and the defect's at charges of +3, +2, +1, 0 and −1. The elements' energies are our DFT code's too, as the chemical potentials are. The structures, the spins, the orbitals that decide which states count, the changes in the larger supercell and the relaxation that follows a capture are VASP's. So are r²SCAN's own gap and band edges above. Any other structure's energy is VASP's, plus the two codes' difference at the nearest of those charges.", "With r²SCAN, VASP also relaxed the states that are stable or nearly so in a larger supercell, of 128 atoms whose images lie 13.0 Å apart, and corrected them likewise. That changed their energies by −0.01 eV at +1, +0.01 eV at 0 and +0.10 eV at −1. The results include those changes, while the structures, the relaxation that follows a capture and the energy of any state that wasn't run there are the first cell's. Counting from the valence-band top, the first cell alone gave (+2/−1) at 0.95 eV. Not all of that is settled.", "Not every state passed its checks in the larger supercell: at a charge of +2, not every run there finished and came to rest. So that cell gives no settled energy at a charge of +2. Any figure for that charge is only rough, and takes its change from the nearest states that passed, as −0.01 eV at +2. That leaves the list of stable charges and the level (+2/−1) unsettled.", "At a charge of −1, it has 6 O at 1.92 to 2.09 Å, where W had 6 O at 1.76 to 2.17 Å. At a charge of +2, with one unpaired electron and 91% of the atoms' spin on two O, it has 6 O at 1.89 to 2.23 Å, where W had 6 O at 1.76 to 2.17 Å, and lies 0.4 Å off the site, and one O atom has moved 1.3 Å off its site.", "At a charge of +1 it or the atoms near it can rearrange, but the best such structure that was found seems to miss being stable by 0.41 eV (which isn't settled) where it comes nearest: it has 6 O at 1.92 to 2.01 Å, where W had 5 O at 1.76 to 2.07 Å, and lies 0.4 Å off the site, and one O atom has moved 0.9 Å off its site.", "At a charge of 0 the defect can capture an electron from the conduction-band bottom, which frees 1.99 eV. The atoms then move, by 3.1 amu^½ Å in mass-weighted distance, and give 1.11 eV to phonons, so the emission peaks at 0.88 eV. Of that relaxation, 0.35 eV is the correction for the cell's size, mostly for the ions' polarisation beyond it. The motion and its forces are only those within the cell. By the forces that set off that motion, the phonons' mean energy is 56 meV, and so the Huang–Rhys factor is 20. That makes the band 0.59 eV wide at half its height in the cold, and 0.66 eV at 300 K. The two states' parabolas cross 0.17 eV up, which is the classical barrier to capture without light. Any error in HSE06's gap passes into these energies. This capture is at the level (0/−1), 0.91 eV above the valence-band top and 1.99 eV below the conduction-band bottom. That isn't among the levels above, since the state at a charge of 0 seems to miss being stable by 0.08 eV (which isn't settled) where it comes nearest. In that state, with one unpaired electron and 64% of the atoms' spin on one O, it has 6 O at 1.92 to 1.99 Å, where W had 6 O at 1.76 to 2.17 Å. Stiff modes rule the phonons' mean energy, so the Huang–Rhys factor is a lower bound. In our tests in GaN, this method's emission peaks were 0.15 to 0.9 eV too low.", "At a charge of −1 at least one starting structure didn't settle, or rearranged the whole cell, and is left out.", "The levels on the other site are only for information, and are from r²SCAN's energies in the first supercell, counted from HSE06's valence-band top. On W2 it costs 0.04 eV more in mid-gap, and has (+2/−1) at 0.96 eV.", "This method gives each carrier all of its band edge's move from r²SCAN to HSE06, or none of it, though a carrier may really take a part. Carriers that several atoms near the defect share, or that spread widely only in the larger supercell, are given none, which may leave the calculated state too low at a charge of 0. Carriers in a wide orbital are given all of it, which raises the calculated state by 1.3 eV at a charge of +3, and may be too much. So the energy at a charge of +3 turns on that, and isn't settled.", "The closed shell at a charge of +1 came out unstable beside a stable open one, from whose structure it wasn't started. So a lower form or spin of it may have been missed, and its energy and levels aren't settled.", "These numbers aren't settled, and are only for information. The charges that came out stable are +2 and −1. With the Fermi level at the valence-band top, the formation energy came out at 1.22 eV at a charge of +3, 0.11 eV at +2 and 1.51 eV at +1. Counted from the valence-band top, the runs put the level (+2/−1) at 0.99 eV."]}, "run_times": {"this_property": ["Our DFT code, HSE06 single point with band energies (32 atoms, 3×3×3 k-mesh, bands at 6 k-points): 4.5 min on 16 vCPUs (AMD EPYC).", "Our DFT code, r²SCAN single point with band energies (32 atoms, 54 k-points, bands at 4 k-points): 7 s on 16 vCPUs (AMD EPYC).", "Our DFT code, r²SCAN DFPT Γ-point phonons, permittivity and Born charges with their ground state (32 atoms, 36 k-points, 36-point k-mesh for the density and further k-points of its own for the field's response): 10 s on one H100 GPU.", "Our DFT code, r²SCAN DFPT Γ-point phonons with their ground state (32 atoms, 128 k-points): 2.9 min on 16 vCPUs (AMD EPYC).", "pydefect, finite-size charge corrections, 104 runs: 2 to 4 s each on 4 vCPUs, summing to 4.8 min.", "Our DFT code, r²SCAN single point, 6 runs (64 atoms, 1 k-point): from 43 s (charged cell) to 82 s (spin-polarised, charged cell) on 4 vCPUs (Intel Xeon), summing to 5.9 min.", "Its runs, timed or not, include those on the perfect crystal, and any on an element, but not those behind its hull of competing phases."]}}